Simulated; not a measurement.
{"material": "amorphous SiO₂/largely crystalline HfO₂ with an oxide layer of 75% Sr and 25% B", "family": "dipole layers between amorphous silica and largely crystalline hafnia", "design": {"dopant": "B", "codopant": "Sr", "share": 75}, "added_cations_1e14_per_cm2": {"B": 1.81, "Sr": 5.44}, "method": "Learned potentials made this structure. NEP89 quenched the two films, and PET-MAD relaxed them, and then, with every mass set to 25 u, melted the middle of the stack at 5000 K, held it at 3200 K for 4.5 ps, cooled it to 1400 K in 9 ps and then to 100 K, and relaxed it. r²SCAN at 500 eV (PAW, Γ point, dipole correction) then relaxed it for up to 12 steps, towards 0.12 eV/Å. Atoms tagged 0 stayed where the potentials put them, and those tagged 2 moved as one body. The undoped stacks' and crystalline oxides' values were calculated beforehand in the DFT code, with the same PAW files. A threshold shift is the vacuum step of a blank, which is the same stack with a layer of HfO₂, less this stack's.", "check_against_measurements": "This method missed its check: for six elements, differences between mean shifts were 0.32 V off, where 0.25 was allowed and predicting no change gives 0.44. That supports a large change's direction, and not its size. The other quantities are unchecked. No measured shift was compared for B. Measured with Sr alone, in other stacks: the most negative of five caps of unknown dose (Kirsch et al., Applied Physics Letters, 2008), whose shifts were 0.25 to 0.6 V in size (Sivasubramani et al., VLSI Symposium 2007).", "limits": "There is no silicon channel, gate metal or fixed charge, and the layer was put at the interface by hand. The potentials have no explicit long-range electrostatics. PET-MAD's energies favour large dipoles more than r²SCAN's do, so it probably exaggerates differences between layers. The slab's free faces can set its gap. The melt's height is fixed by an assumed volume for each oxide, which the added thickness mostly repeats.", "note": "This is one small glass. Its step scatters from glass to glass by 0.6 to 1.2 V, depending on the layer, so only the mean of many is a prediction. A state's shares are as the DFT code divides it among the atoms, and another division would give other shares.", "zero_of_the_shifts": "The blank only adds HfO₂ to HfO₂, which should shift nothing, yet its vacuum step lies 0.26 ± 0.05 V from that of the stack with no layer, for an unknown cause. So the zero of these shifts is unsure by about that much, and those from the blank were mostly more negative than the measured ones.", "threshold_shift_of_all_cells_V": {"mean": -0.932, "standard_error": 0.089, "cells": 127, "mean_from_the_stack_with_no_layer": -0.661}, "r2SCAN": {"vacuum_step_hafnia_less_silica_eV": -0.123, "slab_gap_eV": 3.961, "highest_filled_state_shares": {"Si": 0.0, "O": 0.95, "Hf": 0.02, "Sr": 0.03, "B": 0.01}, "lowest_empty_state_shares": {"Si": 0.2, "O": 0.7, "Hf": 0.01, "Sr": 0.08, "B": 0.01}, "threshold_shift_V": -1.729, "largest_force_left_eV_per_angstrom": 0.111, "dopants": {"B": {"effective_coordination_number": 2.91, "oxygen_bond_angstrom": 1.377, "share_of_its_oxygens_on_Si": 0.17, "share_of_its_oxygens_on_Hf": 0.5}, "Sr": {"effective_coordination_number": 5.18, "oxygen_bond_angstrom": 2.507, "share_of_its_oxygens_on_Si": 0.29, "share_of_its_oxygens_on_Hf": 0.62}}, "Si_O_Si_bridges": 46, "oxygens_on_one_Si": 4, "O_O_bonds": 0}, "structure_from_the_learned_potentials": {"cell_angstrom": [10.5, 10.5, 29.0], "elements": "Si Si Si O O O O O Si O O O O O O O O O Si O Si O O O Si O O O O O Si O Si O O Si Si O Si Si Si O O O Si O O O Si O O Si O Si Si O O O O O O O O Si O O O Si Si O Si Si Hf O O Hf Hf O Hf O O O O O O Hf O Hf O Hf Hf O O Hf Hf O O O O Hf O O Hf O O O O Hf Hf Hf O Hf O O O O O Hf O O O O O Hf O Hf Hf O Hf O O O Hf O Hf O O O O O Hf O O O Sr O O O B O B Sr O O Sr Sr O O Sr O Sr", "tags": "10100011001001011011010010101011010110001111011001101101000110010101100012212221222112122222121212221112112111221111212111212122111122222121112111111111111111111", "positions_angstrom": [[4.881, 8.306, 11.46], [5.356, 6.507, 5.907], [5.466, 1.786, 9.245], [4.18, 5.397, 5.746], [1.628, 4.806, 5.675], [1.114, 8.47, 7.841], [5.027, 3.122, 9.997], [5.493, 4.424, 12.422], [8.049, 5.33, 6.119], [6.78, 2.412, 8.572], [1.139, 3.325, 11.86], [6.089, 2.103, 6.055], [2.906, 4.525, 7.97], [3.485, 2.876, 11.942], [0.042, 10.028, 6.042], [8.236, 3.28, 11.534], [5.064, 6.981, 12.418], [6.75, 5.894, 5.314], [2.933, 5.585, 9.215], [5.94, 9.337, 12.099], [1.043, 8.726, 6.249], [5.321, 8.015, 9.915], [2.514, 9.02, 5.69], [9.442, 9.755, 8.375], [0.402, 1.997, 9.46], [4.476, 9.098, 7.593], [3.284, 8.722, 11.567], [7.927, 3.803, 6.627], [2.098, 0.557, 12.048], [8.487, 1.21, 6.824], [8.454, 4.804, 11.068], [1.976, 1.843, 9.882], [0.017, 8.71, 8.999], [9.957, 5.268, 11.594], [3.513, 2.834, 6.033], [2.158, 2.067, 11.471], [8.945, 1.84, 11.948], [0.571, 7.324, 5.589], [4.574, 1.642, 6.406], [4.758, 7.742, 8.427], [4.515, 3.941, 11.238], [9.945, 1.412, 10.672], [5.686, 0.654, 10.357], [5.402, 1.263, 13.055], [0.358, 5.767, 6.028], [0.134, 3.591, 9.513], [0.872, 9.262, 10.306], [5.62, 6.753, 7.49], [9.351, 6.058, 8.553], [1.564, 5.6, 10.127], [8.564, 5.0, 9.484], [4.083, 9.208, 6.012], [3.932, 5.245, 10.464], [0.637, 4.457, 10.798], [9.804, 0.37, 7.246], [9.709, 7.375, 9.431], [4.896, 7.964, 5.288], [0.142, 5.61, 7.648], [4.504, 1.344, 8.011], [7.807, 0.686, 11.973], [3.562, 4.942, 14.658], [0.369, 1.413, 7.951], [4.37, 0.25, 5.589], [6.228, 5.857, 12.77], [9.456, 5.36, 5.292], [1.006, 8.77, 12.916], [3.315, 7.041, 8.594], [1.774, 9.456, 11.691], [6.165, 0.468, 11.949], [8.207, 6.273, 7.439], [3.06, 4.377, 6.347], [7.349, 2.369, 7.036], [6.332, 7.675, 18.465], [9.888, 5.176, 23.656], [6.391, 7.983, 23.711], [8.089, 10.203, 19.566], [1.141, 9.134, 23.28], [9.89, 10.426, 23.657], [8.138, 3.883, 23.285], [4.753, 6.231, 17.953], [1.14, 7.664, 21.89], [1.138, 5.14, 21.698], [2.888, 5.176, 23.651], [9.604, 1.992, 13.416], [9.888, 1.016, 19.973], [2.89, 1.3, 22.181], [2.804, 8.091, 15.974], [8.142, 9.133, 23.284], [6.386, 2.733, 23.712], [6.389, 1.297, 22.187], [1.139, 3.884, 23.28], [8.137, 2.412, 21.898], [0.206, 6.274, 14.45], [2.89, 6.55, 22.182], [7.998, 4.942, 19.528], [4.648, 10.389, 21.699], [1.087, 0.695, 17.884], [2.89, 7.986, 23.707], [4.645, 5.14, 21.7], [4.64, 3.884, 23.282], [0.837, 3.262, 18.729], [9.997, 6.008, 19.666], [1.008, 9.95, 19.589], [8.14, 7.663, 21.896], [7.96, 8.741, 17.942], [4.31, 0.988, 18.047], [8.139, 5.137, 21.701], [2.976, 7.702, 17.881], [9.602, 7.551, 18.026], [2.632, 2.079, 18.352], [4.642, 7.664, 21.893], [9.887, 1.298, 22.184], [6.353, 9.014, 19.925], [2.926, 6.306, 20.08], [2.859, 9.045, 19.566], [6.397, 6.385, 20.099], [8.139, 10.388, 21.702], [3.914, 4.744, 16.507], [6.389, 5.174, 23.659], [3.273, 3.784, 19.296], [3.053, 2.968, 16.619], [10.132, 5.938, 16.778], [1.138, 10.389, 21.698], [9.856, 2.034, 17.904], [9.893, 7.985, 23.708], [4.602, 10.201, 19.557], [4.643, 9.134, 23.282], [1.137, 2.413, 21.89], [1.394, 5.084, 19.337], [6.396, 0.986, 20.04], [0.987, 8.401, 18.034], [8.31, 0.805, 17.891], [6.391, 6.547, 22.185], [4.64, 2.414, 21.892], [9.889, 6.549, 22.183], [6.39, 10.424, 23.66], [2.891, 10.426, 23.65], [6.283, 3.895, 19.585], [2.888, 2.736, 23.706], [2.217, 5.752, 17.644], [4.702, 5.086, 19.682], [2.783, 1.018, 20.114], [9.89, 2.735, 23.709], [8.594, 3.564, 18.231], [8.048, 4.686, 15.911], [4.769, 8.81, 17.932], [9.786, 2.32, 15.827], [7.807, 6.211, 17.985], [10.413, 1.948, 14.623], [7.424, 5.932, 11.6], [10.304, 6.715, 15.663], [3.71, 2.337, 14.366], [5.722, 3.99, 16.409], [9.749, 8.898, 19.749], [2.561, 6.899, 13.893], [1.086, 9.759, 15.715], [7.055, 6.06, 14.098], [1.165, 1.481, 14.587], [6.353, 2.207, 17.883], [9.813, 8.031, 15.839], [9.254, 7.529, 13.114]]}, "structure_after_r2SCAN": {"cell_angstrom": [10.5, 10.5, 29.0], "elements": "Si Si Si O O O O O Si O O O O O O O O O Si O Si O O O Si O O O O O Si O Si O O Si Si O Si Si Si O O O Si O O O Si O O Si O Si Si O O O O O O O O Si O O O Si Si O Si Si Hf O O Hf Hf O Hf O O O O O O Hf O Hf O Hf Hf O O Hf Hf O O O O Hf O O Hf O O O O Hf Hf Hf O Hf O O O O O Hf O O O O O Hf O Hf Hf O Hf O O O Hf O Hf O O O O O Hf O O O Sr O O O B O B Sr O O Sr Sr O O Sr O Sr", "tags": "10100011001001011011010010101011010110001111011001101101000110010101100012212221222112122222121212221112112111221111212111212122111122222121112111111111111111111", "positions_angstrom": [[4.889, 8.276, 11.431], [5.356, 6.507, 5.907], [5.453, 1.809, 9.24], [4.18, 5.397, 5.746], [1.628, 4.806, 5.675], [1.114, 8.47, 7.841], [5.0, 3.173, 9.922], [5.546, 4.382, 12.349], [8.049, 5.33, 6.119], [6.78, 2.412, 8.572], [1.222, 3.317, 11.801], [6.089, 2.103, 6.055], [2.906, 4.525, 7.97], [3.569, 2.763, 11.915], [0.042, 10.028, 6.042], [8.202, 3.205, 11.427], [5.077, 6.941, 12.354], [6.75, 5.894, 5.314], [2.913, 5.589, 9.219], [5.948, 9.308, 12.054], [1.043, 8.726, 6.249], [5.353, 8.0, 9.892], [2.514, 9.02, 5.69], [9.442, 9.755, 8.375], [0.457, 2.005, 9.432], [4.476, 9.098, 7.593], [3.291, 8.672, 11.51], [7.927, 3.803, 6.627], [2.171, 0.509, 11.966], [8.487, 1.21, 6.824], [8.447, 4.741, 11.015], [2.027, 1.84, 9.837], [0.017, 8.71, 8.999], [9.939, 5.184, 11.556], [3.513, 2.834, 6.033], [2.211, 2.033, 11.432], [8.949, 1.777, 11.822], [0.571, 7.324, 5.589], [4.574, 1.642, 6.406], [4.758, 7.742, 8.427], [4.508, 3.913, 11.227], [9.987, 1.386, 10.588], [5.655, 0.676, 10.347], [5.594, 1.237, 13.052], [0.358, 5.767, 6.028], [0.181, 3.591, 9.469], [0.889, 9.266, 10.269], [5.62, 6.753, 7.49], [9.351, 6.058, 8.553], [1.524, 5.637, 10.104], [8.58, 4.961, 9.436], [4.083, 9.208, 6.012], [3.86, 5.222, 10.503], [0.655, 4.439, 10.772], [9.804, 0.37, 7.246], [9.703, 7.376, 9.428], [4.896, 7.964, 5.288], [0.142, 5.61, 7.648], [4.504, 1.344, 8.011], [7.869, 0.575, 11.799], [3.51, 4.786, 14.318], [0.369, 1.413, 7.951], [4.37, 0.25, 5.589], [6.238, 5.82, 12.707], [9.456, 5.36, 5.292], [0.991, 8.754, 12.847], [3.315, 7.041, 8.594], [1.791, 9.429, 11.645], [6.231, 0.422, 11.89], [8.207, 6.273, 7.439], [3.06, 4.377, 6.347], [7.349, 2.369, 7.036], [6.263, 7.47, 18.096], [9.825, 4.948, 23.303], [6.328, 7.755, 23.359], [8.008, 9.967, 19.223], [1.078, 8.906, 22.928], [9.827, 10.198, 23.304], [8.075, 3.655, 22.932], [4.687, 6.024, 17.584], [1.077, 7.436, 21.537], [1.075, 4.912, 21.345], [2.825, 4.948, 23.299], [9.619, 1.946, 13.258], [9.825, 0.799, 19.634], [2.827, 1.072, 21.829], [2.746, 7.883, 15.664], [8.078, 8.905, 22.932], [6.323, 2.505, 23.36], [6.326, 1.069, 21.834], [1.076, 3.656, 22.927], [8.074, 2.184, 21.546], [0.15, 6.11, 14.131], [2.827, 6.322, 21.829], [7.915, 4.744, 19.191], [4.585, 10.161, 21.346], [1.037, 0.496, 17.571], [2.827, 7.758, 23.354], [4.582, 4.912, 21.347], [4.577, 3.656, 22.93], [0.765, 3.053, 18.471], [9.923, 5.808, 19.333], [0.958, 9.73, 19.257], [8.077, 7.435, 21.543], [7.899, 8.521, 17.595], [4.229, 0.796, 17.665], [8.076, 4.909, 21.349], [2.912, 7.494, 17.575], [9.538, 7.341, 17.718], [2.564, 1.9, 18.04], [4.579, 7.436, 21.541], [9.824, 1.07, 21.832], [6.281, 8.789, 19.568], [2.871, 6.12, 19.724], [2.801, 8.834, 19.233], [6.322, 6.179, 19.739], [8.076, 10.16, 21.35], [3.838, 4.591, 16.167], [6.326, 4.946, 23.306], [3.196, 3.584, 19.01], [2.899, 2.867, 16.342], [10.078, 5.718, 16.455], [1.075, 10.161, 21.345], [9.799, 1.812, 17.681], [9.83, 7.757, 23.355], [4.54, 10.004, 19.196], [4.58, 8.906, 22.93], [1.074, 2.185, 21.538], [1.33, 4.874, 19.026], [6.323, 0.765, 19.673], [0.924, 8.201, 17.703], [8.25, 0.584, 17.559], [6.328, 6.319, 21.833], [4.577, 2.186, 21.54], [9.826, 6.321, 21.831], [6.327, 10.196, 23.308], [2.828, 10.198, 23.298], [6.202, 3.7, 19.192], [2.824, 2.508, 23.353], [2.14, 5.551, 17.327], [4.632, 4.886, 19.342], [2.736, 0.793, 19.763], [9.827, 2.507, 23.357], [8.532, 3.35, 17.93], [8.034, 4.414, 15.637], [4.7, 8.612, 17.585], [9.798, 2.171, 15.623], [7.738, 5.987, 17.632], [10.444, 1.829, 14.446], [7.431, 5.884, 11.534], [10.254, 6.505, 15.357], [3.766, 2.05, 14.298], [5.6, 3.715, 16.014], [9.683, 8.684, 19.413], [2.476, 6.724, 13.604], [1.041, 9.576, 15.445], [7.063, 6.042, 14.028], [1.178, 1.327, 14.365], [6.299, 1.984, 17.531], [9.759, 7.828, 15.535], [9.15, 7.544, 13.048]]}, "run_times": ["melt and quench of 2 cells with the learned potential PET-MAD, 64 runs (161 atoms): 2,542 to 6,473 s each on 4 vCPUs (AMD EPYC, Intel Xeon).", "r²SCAN relaxation, 127 runs (161 atoms): 115 to 875 s each on 16 vCPUs (AMD EPYC, Intel Xeon).", "HSE06 single point, 4 runs (161 atoms): 391 to 465 s each on 16 vCPUs (AMD EPYC)."]}